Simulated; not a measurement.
{"formula": "RhAuZn2", "space_group": "P4/mmm", "property": "Bader charges", "method": {"name": "r²SCAN, with Bader's analysis of the density", "program": "our DFT code", "known_error": "In our tests on over 100 crystals, our DFT code's and VASP's mean charges of an element differed by 0.01 e in the median, and by about 0.3 e at most, in perchlorates, where our DFT code's match a calculation with all the electrons."}, "notes": ["A Bader charge is not an oxidation state: in a salt it's usually smaller, and in an alloy it also counts how the atoms share the space.", "Our own script averages the atoms' charges, and gives any maximum of the density on a bond between two like atoms of a non-metal or metalloid to those atoms.", "Electrons between the atoms, as in an electride, count as an atom's unless the density has a maximum there.", "The values leave out spin–orbit coupling."], "values": {"mean_charges_e": {"Rh": -0.4, "Au": -0.64, "Zn": 0.52}, "mean_basin_volumes_Å3": {"Rh": 16.7, "Au": 18.7, "Zn": 10.9}}, "structure": {"cell": {"a": 4.056, "c": 3.478}, "sites": [["Rh", "1a", 0, 0, 0], ["Au", "1c", 0.5, 0.5, 0], ["Zn", "2e", 0, 0.5, 0.5]], "relaxed_in": "r²SCAN", "starting_structure": "a calculated one from the Open Quantum Materials Database"}, "ground_state": {"method": "r²SCAN", "program": "our DFT code", "energy_above_hull_meV_per_atom": 0, "magnetic_order": "none"}, "run_times": {"this_property": ["Our DFT code, r²SCAN single point with Bader charges (4 atoms, 3,718 k-points): 23 s on 4 vCPUs (AMD EPYC)."]}}